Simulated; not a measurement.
{"formula": "Sc2Pt2In", "space_group": "P4/mbm", "property": "plasma frequency and Fermi velocity", "method": {"name": "r²SCAN", "program": "The DFT code and BoltzTraP2 26.3.1", "known_error": "In our tests on 28 metals, its plasma frequencies missed the measured ones by 13% in the median and were mostly too high, most of all in the magnets Fe and FeSn, at 1.7 and 2.6 times the measured."}, "notes": ["BoltzTraP2 interpolated the bands from 120 irreducible k-points. The sums over the Fermi surface are at 300 K, without spin–orbit coupling. The plasma frequency is Drude's, unscreened. All electrons are taken to have one mean free path λ, which isn't calculated. Correlations that make electrons heavier are left out."], "values": {"plasma_frequency_eV": 3.79, "rms_fermi_velocity_1e5_m_per_s": 4.51, "resistivity_times_mean_free_path_1e-16_ohm_m2": 17.1, "lowest_plasma_frequency_eV": 3.39, "highest_plasma_frequency_eV": 4.48, "resistivity_times_mean_free_path_along_best_axis_1e-16_ohm_m2": 12.2, "resistivity_times_mean_free_path_along_worst_axis_1e-16_ohm_m2": 21.4}, "structure": {"cell": {"a": 7.553, "c": 3.336}, "sites": [["Sc", "4g", 0.165, 0.665, 0], ["Pt", "4h", 0.3673, 0.8673, 0.5], ["In", "2b", 0, 0, 0.5]], "relaxed_in": "r²SCAN", "starting_structure": "a calculated one from the Alexandria database"}, "ground_state": {"method": "r²SCAN", "program": "dft", "energy_above_hull_meV_per_atom": 1, "magnetic_order": "none"}, "notes_on_the_results": {"notes": ["The plasma frequency is 3.39 eV in the ab plane and 4.48 along c, with a root mean square of 3.79. On their own k-mesh, these sums have 0.51 states per eV and atom at the Fermi level.", "The resistivity times λ is 21.4 × 10⁻¹⁶ Ω m² in the ab plane and 12.2 along c, with a harmonic mean of 17.1."]}, "run_times": {"this_property": ["r²SCAN single point with band energies (10 atoms, 224 k-points, bands at 54 k-points): 16 s on 4 vCPUs (AMD EPYC).", "r²SCAN single point with band energies, 2 runs (10 atoms, 224 k-points): 9 s (bands at 120 k-points) and 14 s (bands at 320 k-points) on 16 vCPUs (AMD EPYC).", "BoltzTraP2, band interpolation and Boltzmann transport, 2 runs (10 atoms): 6 s (8 bands, 54 irreducible k-points) and 7 s (10 bands, 120 irreducible k-points) on 4 vCPUs (AMD EPYC).", "Together these used 8.1 vCPU-minutes."]}}